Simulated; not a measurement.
{"material": "Al(001) on HfO₂(001) (tetragonal zirconia structure)", "family": "metal films on ceramics with which they would react", "design": {"metal": "Al(001)", "substrate": "t-HfO2(001)"}, "interface": "Al(001) on HfO₂(001) (tetragonal zirconia structure)", "metal_structure": "fcc", "model": "A clean film on a clean face, at 0 K. It is strained to a common cell with at least six of its atoms to a layer, and never to a smaller one or a multiple of that, even where the two lattices match, so it usually meets the face at many different sites. The work of adhesion is the work to part them, or twice the metal's surface energy if that is less. The contact angle follows from it by the Young–Dupré equation.", "method": "r²SCAN+rVV10 with PAW at 450 eV, in the DFT code. The learned potential PET-MAD searched for the face's reconstruction and the film's placing, and DFT relaxed the lowest that it found, with the ceramic's lower half held and the film's outer layers rigid. There is no dipole correction. Each material's crystal and surface energy, and an insulator's band edges, were calculated once beforehand, and aren't among this design's timed runs.", "check_against_measurements": {"summary": "This method failed its check. On 45 pairs that would react, changes in the work of adhesion were 1.3 J/m² from those of liquid drops, mostly read at second hand, where 0.45 was allowed and predicting none gives 0.94. Under half of the large changes had the right sign. The drops' works were divided by 0.78, for temperature. A real drop lies on the products of its reaction, while this film lies on the unreacted crystal. The angle was not scored, and the height and any barrier are unchecked.", "properties": {}}, "work_of_adhesion_J_per_m2": 1.12, "work_to_part_J_per_m2": 1.12, "work_to_part_before_sides_relax_J_per_m2": 2.07, "work_to_part_by_PET_MAD_J_per_m2": 0.79, "given_back_as_sides_relax_J_per_m2": {"film": 0.17, "ceramic": 0.78}, "contact_angle_degrees": 94, "metal_surface_energy_J_per_m2": 1.2, "ceramic_surface_energy_mean_of_both_faces_J_per_m2": 1.74, "first_layer_above_highest_ceramic_atom_angstrom": 1.75, "first_layer_to_nearest_ceramic_atom": {"Al–O": {"least_angstrom": 1.82, "mean_angstrom": 2.3, "film_atoms": 8, "film_atoms_near_the_least": 5, "near_means_within_angstrom": 0.35}, "Al–Hf": {"least_angstrom": 2.92, "mean_angstrom": 3.1, "film_atoms": 8, "film_atoms_near_the_least": 6, "near_means_within_angstrom": 0.35}}, "in_the_top_angstrom_of_a_cell_of_the_bare_face": "1 O and 1 Hf", "area_angstrom2": 63.7, "film_principal_strains": [0.0001, 0.0001], "angle_as_laid_between_film_shortest_in_plane_bond_and_face_shortest_repeat_degrees": 18.4, "k_mesh": [3, 3, 1], "electron_barrier_with_HSE06_edges_eV": 1.38, "ceramic_HSE06_gap_on_its_mesh_eV": 6.36, "barrier_range_over_the_middle_atoms_eV": 0.44, "barrier_definition": "The bulk's HSE06 conduction edge, lined up on the electrostatic potential at the slab's middle atoms, less the slab's r²SCAN+rVV10 Fermi level. The range is the span of those atoms' line-ups. That span is between single sites of a thin, relaxed slab, and isn't the mean's error. In 173 test designs the innermost atoms alone moved the mean by at most about 0.25 eV.", "bulk_HSE06_and_r2SCAN_edges_seconds_on_16_CPUs": 11, "structure_relaxed_by_PET_MAD": {"cell_angstrom": [[3.569, 7.137, 0.0], [-7.137, 3.569, 0.0], [0.0, 0.0, 28.971]], "elements": ["O", "O", "O", "O", "O", "Hf", "Hf", "Hf", "Hf", "Hf", "O", "O", "O", "O", "O", "O", "O", "O", "O", "O", "Hf", "Hf", "Hf", "Hf", "Hf", "O", "O", "O", "O", "O", "O", "O", "O", "O", "O", "Hf", "Hf", "Hf", "Hf", "Hf", "O", "O", "O", "O", "O", "O", "O", "O", "O", "O", "Hf", "Hf", "Hf", "Hf", "Hf", "O", "O", "O", "O", "O", "Al", "Al", "Al", "Al", "Al", "Al", "Al", "Al", "Al", "Al", "Al", "Al", "Al", "Al", "Al", "Al", "Al", "Al", "Al", "Al", "Al", "Al", "Al", "Al", "Al", "Al", "Al", "Al", "Al", "Al", "Al", "Al"], "positions_angstrom": [[-1.844, 3.571, 5.5], [-1.844, 7.14, 5.5], [-5.413, 3.571, 5.5], [1.724, 3.571, 5.5], [1.724, 7.14, 5.5], [-3.631, 3.571, 6.44], [-3.631, 7.139, 6.44], [3.506, 7.139, 6.44], [-0.062, 3.571, 6.44], [-0.062, 7.139, 6.44], [-3.628, 5.355, 7.374], [-3.628, 8.924, 7.374], [-0.059, 1.786, 7.374], [-0.059, 5.355, 7.374], [-0.059, 8.924, 7.374], [-1.828, 3.57, 8.092], [-1.828, 7.139, 8.092], [-5.396, 3.57, 8.092], [1.741, 3.57, 8.092], [1.741, 7.139, 8.092], [-1.78, 5.355, 9.068], [-1.78, 8.923, 9.068], [-5.349, 5.355, 9.068], [1.788, 5.355, 9.068], [-1.78, 1.786, 9.068], [-3.569, 5.353, 10.091], [-3.569, 8.922, 10.091], [-0.0, 1.784, 10.091], [-0.0, 5.353, 10.091], [-3.569, 1.784, 10.091], [-1.796, 3.577, 10.761], [-1.792, 7.127, 10.711], [-5.369, 3.578, 10.73], [1.79, 3.559, 10.679], [1.76, 7.128, 10.711], [-3.575, 3.545, 11.671], [-3.563, 7.086, 11.654], [-7.155, 3.58, 11.66], [0.035, 3.53, 11.632], [-0.01, 7.135, 11.666], [-3.788, 5.315, 12.697], [-3.721, 8.895, 12.687], [-0.34, 1.796, 12.653], [-0.179, 5.313, 12.726], [-0.232, 8.92, 12.695], [-2.149, 3.58, 13.579], [-1.988, 7.093, 13.37], [-5.642, 3.575, 13.408], [1.595, 3.497, 13.296], [1.581, 7.127, 13.356], [-1.769, 5.366, 14.371], [-1.937, 8.902, 14.276], [-5.307, 5.312, 14.318], [1.694, 5.306, 14.128], [-1.87, 1.763, 14.336], [-3.589, 5.754, 15.303], [-3.806, 8.771, 15.284], [-0.01, 2.088, 15.165], [0.07, 5.103, 15.319], [-0.16, 8.45, 15.201], [-0.308, 5.251, 17.123], [0.077, 2.014, 16.995], [-3.037, 5.93, 17.11], [-2.39, 3.233, 17.51], [-1.759, 0.156, 17.561], [3.71, 5.137, 17.102], [-5.137, 3.62, 17.109], [-0.766, 8.016, 16.928], [1.122, 5.608, 19.484], [1.933, 3.015, 18.899], [-2.506, 7.533, 19.477], [-1.583, 4.896, 19.522], [-0.74, 2.182, 19.546], [0.253, -0.459, 19.377], [-4.226, 4.025, 19.541], [-3.404, 1.279, 19.464], [0.21, 3.989, 21.476], [1.102, 1.313, 21.476], [-3.358, 5.774, 21.476], [-2.466, 3.097, 21.476], [-1.574, 0.421, 21.476], [2.887, 4.881, 21.476], [-5.143, 2.205, 21.476], [-0.682, 6.666, 21.476], [1.102, 5.774, 23.471], [1.994, 3.097, 23.471], [-2.466, 7.558, 23.471], [-1.574, 4.882, 23.471], [-0.682, 2.205, 23.471], [0.21, -0.471, 23.471], [-4.251, 3.989, 23.471], [-3.358, 1.313, 23.471]]}, "structure_relaxed_by_DFT": {"cell_angstrom": [[3.569, 7.137, 0.0], [-7.137, 3.569, 0.0], [0.0, 0.0, 28.971]], "elements": ["O", "O", "O", "O", "O", "Hf", "Hf", "Hf", "Hf", "Hf", "O", "O", "O", "O", "O", "O", "O", "O", "O", "O", "Hf", "Hf", "Hf", "Hf", "Hf", "O", "O", "O", "O", "O", "O", "O", "O", "O", "O", "Hf", "Hf", "Hf", "Hf", "Hf", "O", "O", "O", "O", "O", "O", "O", "O", "O", "O", "Hf", "Hf", "Hf", "Hf", "Hf", "O", "O", "O", "O", "O", "Al", "Al", "Al", "Al", "Al", "Al", "Al", "Al", "Al", "Al", "Al", "Al", "Al", "Al", "Al", "Al", "Al", "Al", "Al", "Al", "Al", "Al", "Al", "Al", "Al", "Al", "Al", "Al", "Al", "Al", "Al", "Al"], "positions_angstrom": [[-1.844, 3.571, 5.5], [-1.844, 7.14, 5.5], [-5.413, 3.571, 5.5], [1.724, 3.571, 5.5], [1.724, 7.14, 5.5], [-3.631, 3.571, 6.44], [-3.631, 7.139, 6.44], [3.506, 7.139, 6.44], [-0.062, 3.571, 6.44], [-0.062, 7.139, 6.44], [-3.628, 5.355, 7.374], [-3.628, 8.924, 7.374], [-0.059, 1.786, 7.374], [-0.059, 5.355, 7.374], [-0.059, 8.924, 7.374], [-1.828, 3.57, 8.092], [-1.828, 7.139, 8.092], [-5.396, 3.57, 8.092], [1.741, 3.57, 8.092], [1.741, 7.139, 8.092], [-1.78, 5.355, 9.068], [-1.78, 8.923, 9.068], [-5.349, 5.355, 9.068], [1.788, 5.355, 9.068], [-1.78, 1.786, 9.068], [-3.569, 5.353, 10.091], [-3.569, 8.922, 10.091], [0.0, 1.784, 10.091], [0.0, 5.353, 10.091], [-3.569, 1.784, 10.091], [-1.777, 3.547, 10.721], [-1.781, 7.138, 10.685], [-5.344, 3.56, 10.692], [1.79, 3.559, 10.654], [1.773, 7.139, 10.704], [-3.565, 3.493, 11.689], [-3.565, 7.071, 11.694], [-7.137, 3.563, 11.691], [0.033, 3.542, 11.685], [-0.022, 7.16, 11.691], [-3.607, 5.262, 12.681], [-3.596, 8.891, 12.66], [0.099, 1.775, 12.672], [0.012, 5.368, 12.684], [-0.051, 8.899, 12.712], [-1.777, 3.535, 13.422], [-1.871, 7.062, 13.324], [-5.403, 3.47, 13.34], [1.806, 3.546, 13.203], [1.884, 7.213, 13.331], [-1.763, 5.308, 14.394], [-1.865, 8.838, 14.331], [-5.291, 5.289, 14.156], [1.762, 5.361, 14.056], [-1.773, 1.792, 14.48], [-3.643, 5.862, 15.201], [-3.793, 8.819, 15.262], [0.221, 2.137, 15.254], [0.163, 5.153, 15.26], [-0.074, 8.245, 15.159], [0.096, 4.891, 17.055], [0.783, 2.039, 17.02], [-3.169, 6.355, 16.9], [-2.35, 3.615, 16.998], [-1.651, 0.954, 17.27], [3.102, 5.628, 17.03], [-5.083, 3.194, 16.999], [-0.759, 7.643, 16.821], [1.054, 6.431, 19.036], [2.022, 3.797, 18.782], [-2.452, 8.242, 18.976], [-1.592, 5.602, 19.008], [-0.712, 2.925, 19.046], [0.249, 0.224, 19.03], [-4.21, 4.758, 18.953], [-3.417, 2.025, 19.003], [0.206, 4.69, 20.962], [1.098, 2.014, 20.962], [-3.362, 6.475, 20.962], [-2.47, 3.798, 20.962], [-1.578, 1.122, 20.962], [2.883, 5.582, 20.962], [-5.147, 2.906, 20.962], [-0.686, 7.367, 20.962], [1.098, 6.475, 22.957], [1.99, 3.798, 22.957], [-2.47, 8.259, 22.957], [-1.578, 5.583, 22.957], [-0.686, 2.906, 22.957], [0.206, 0.23, 22.957], [-4.255, 4.69, 22.957], [-3.362, 2.014, 22.957]]}, "notes_on_the_results": {"warnings": ["By PET-MAD's energies of known phases, these two would react, by 0.17 eV an atom. This is their contact before any new phase has grown."]}, "run_times": ["search of a film's placings with PET-MAD (92 atoms): 106 s on 16 vCPUs (Intel Xeon).", "r²SCAN+rVV10 relaxation of a slab, 5 runs (32 to 92 atoms): 41 to 754 s each on 16 vCPUs (Intel Xeon).", "r²SCAN+rVV10 levels of a slab (92 atoms): 60 s on 16 vCPUs (Intel Xeon)."]}